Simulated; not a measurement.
{"formula": "CaSc2", "space_group": "P4/nmm", "property": "magnetic ground state among collinear orders", "method": {"name": "r²SCAN", "program": "dft", "known_error": "On metals with no moment on V to Ni or in an f shell in our tests, it told rightly whether a magnet has a net moment or is an antiferromagnet in 4 of 7, gave moments to 7 of 18 that have no magnetic order, and made weak magnets' moments several times too large. Its competing phases and elements may have used any of our builds. Put on one zero, their energies agreed within 0.13 meV per atom in nine of ten, but about one magnetic run in fifty ended in another state."}, "notes": ["The moments are spins alone, and a site's is that within a sphere whose radius is about 0.4 of its atom's shortest bond.", "A label such as Sc1 counts that element's sites, in the structure's order."], "caution": "Some of these results are doubtful; see the notes after them.", "values": {"magnetic_order": "ferromagnetic", "kind_of_order_is_decided_in_this_method": true, "net_moment_μB_per_formula_unit": 0.38, "magnetisation_T": 0.049, "site_moments_μB": {"Ca": 0.06, "Sc1": 0.05, "Sc2": 0.09}, "spin_polarisation_at_fermi_level_percent": -35, "list_of_orders": [{"order": "parallel spins", "energy_meV_per_magnetic_atom": 0}, {"order": "no moments", "energy_meV_per_magnetic_atom": 6.0}]}, "structure": {"origin_choice": 2, "cell": {"a": 3.734, "c": 13.104}, "sites": [["Ca", "2c", 0.25, 0.25, 0.1141], ["Sc", "2c", 0.25, 0.25, 0.4358], ["Sc", "2c", 0.25, 0.25, 0.6972]], "relaxed_in": "r²SCAN", "starting_structure": "a calculated one from the Alexandria database"}, "ground_state": {"method": "r²SCAN", "program": "dft", "energy_above_hull_meV_per_atom": 111}, "notes_on_the_results": {"notes": ["By their coarse meshes of k-points, the list's energies can be several meV off.", "The polarisation is averaged over about 0.1 eV, and is negative since it favours the minority spin.", "DFT often gives a metal weak moments that the real one lacks, so this one's may not be real.", "This is the lowest state found from seven collinear starts. The list's distances and energies, per Sc, are from rougher runs with fewer k-points, on the structure relaxed from parallel spins. With the two compared states relaxed and with the full k-points, the best other state lies 5.2 meV per Sc higher."]}}